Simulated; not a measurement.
{"formula": "Zr5GeSb3", "space_group": "P6_3/mcm", "property": "plasma frequency and Fermi velocity", "method": {"name": "r²SCAN", "program": "The DFT code and BoltzTraP2 26.3.1", "known_error": "In our tests on 28 metals, its plasma frequencies missed the measured ones by 13% in the median and were mostly too high, most of all in the magnets Fe and FeSn, at 1.7 and 2.6 times the measured."}, "notes": ["BoltzTraP2 interpolated the bands from 768 irreducible k-points. The sums over the Fermi surface are at 300 K, without spin–orbit coupling. The plasma frequency is Drude's, unscreened. All electrons are taken to have one mean free path λ, which isn't calculated. Correlations that make electrons heavier are left out."], "values": {"plasma_frequency_eV": 2.74, "rms_fermi_velocity_1e5_m_per_s": 3.58, "resistivity_times_mean_free_path_1e-16_ohm_m2": 25.8, "lowest_plasma_frequency_eV": 2.44, "highest_plasma_frequency_eV": 3.27, "resistivity_times_mean_free_path_along_best_axis_1e-16_ohm_m2": 18.5, "resistivity_times_mean_free_path_along_worst_axis_1e-16_ohm_m2": 32.2}, "structure": {"cell": {"a": 8.666, "c": 5.867}, "sites": [["Zr", "4d", "1/3", "2/3", 0], ["Zr", "6g", 0.2643, 0, 0.25], ["Ge", "2b", 0, 0, 0], ["Sb", "6g", 0.6057, 0, 0.25]], "relaxed_in": "r²SCAN", "starting_structure": "a calculated one from the Materials Project"}, "ground_state": {"method": "r²SCAN", "program": "dft", "energy_above_hull_meV_per_atom": 0, "magnetic_order": "none"}, "notes_on_the_results": {"notes": ["The plasma frequency is 2.44 eV in the ab plane and 3.27 along c, with a root mean square of 2.74. On their own k-mesh, these sums have 0.47 states per eV and atom at the Fermi level.", "The resistivity times λ is 32.2 × 10⁻¹⁶ Ω m² in the ab plane and 18.5 along c, with a harmonic mean of 25.8."]}, "run_times": {"this_property": ["r²SCAN single point with band energies, 9 runs (18 atoms, 175 k-points): from 9 s (bands at 30 k-points) to 80 s (bands at 768 k-points) on 16 vCPUs (AMD EPYC), summing to 4.9 min.", "BoltzTraP2, band interpolation and Boltzmann transport, 5 runs (18 atoms): from 3 s (8 bands, 30 irreducible k-points) to 8 s (8 bands, 768 irreducible k-points) on 4 vCPUs (AMD EPYC), summing to 23 s.", "Together these used 80 vCPU-minutes."]}}